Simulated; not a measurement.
{"formula": "Mg2NbGa4", "space_group": "I4/mmm", "property": "plasma frequency and Fermi velocity", "method": {"name": "r²SCAN", "program": "The DFT code and BoltzTraP2 26.3.1", "known_error": "In our tests on 28 metals, its plasma frequencies missed the measured ones by 13% in the median and were mostly too high, most of all in the magnets Fe and FeSn, at 1.7 and 2.6 times the measured."}, "notes": ["BoltzTraP2 interpolated the bands from 150 irreducible k-points. The sums over the Fermi surface are at 300 K, without spin–orbit coupling. The plasma frequency is Drude's, unscreened. All electrons are taken to have one mean free path λ, which isn't calculated. Correlations that make electrons heavier are left out."], "structure": {"cell": {"a": 5.734, "c": 7.819}, "sites": [["Mg", "4c", 0, 0.5, 0], ["Nb", "2a", 0, 0, 0], ["Ga", "8f", 0.25, 0.25, 0.25]], "relaxed_in": "r²SCAN", "starting_structure": "a calculated one from the Alexandria database"}, "values": {"plasma_frequency_eV": 5.24, "rms_fermi_velocity_1e5_m_per_s": 7.24, "resistivity_times_mean_free_path_1e-16_ohm_m2": 13.7, "lowest_plasma_frequency_eV": 4.54, "highest_plasma_frequency_eV": 5.56, "resistivity_times_mean_free_path_along_best_axis_1e-16_ohm_m2": 12.6, "resistivity_times_mean_free_path_along_worst_axis_1e-16_ohm_m2": 16.8}, "ground_state": {"method": "r²SCAN", "program": "dft", "energy_above_hull_meV_per_atom": 97, "magnetic_order": "none"}, "notes_on_the_results": {"notes": ["The plasma frequency is 5.56 eV in the ab plane and 4.54 along c, with a root mean square of 5.24. On their own k-mesh, these sums have 0.37 states per eV and atom at the Fermi level.", "The resistivity times λ is 12.6 × 10⁻¹⁶ Ω m² in the ab plane and 16.8 along c, with a harmonic mean of 13.7."]}, "run_times": {"this_property": ["r²SCAN single point with band energies, 2 runs (7 atoms, 7×7×7 k-mesh): 12 s (bands at 59 k-points) and 18 s (bands at 150 k-points) on 4 vCPUs (Intel Xeon).", "r²SCAN single point with band energies (7 atoms, 7×7×7 k-mesh, bands at 320 k-points): 13 s on 16 vCPUs (Intel Xeon).", "BoltzTraP2, band interpolation and Boltzmann transport, 2 runs (7 atoms, 4 bands): 9 s (59 irreducible k-points) and 10 s (150 irreducible k-points) on 4 vCPUs (AMD EPYC).", "Together these used 6.7 vCPU-minutes."]}}